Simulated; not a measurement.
{"formula": "Sr2Sb2O2Se3", "space_group": "C2/m", "property": "orbital make-up of the electronic states", "method": {"name": "r²SCAN, with Löwdin's projections of the states", "program": "our DFT code", "known_error": "In our tests on 61 crystals, our DFT code and VASP agreed within 0.05 eV on a centre and 1 point on a share nine times in ten, but another choice of orbitals often changes a share by 10 to 60% of itself, and typically moves a centre by 0.1 eV, or by 0.3 for an early metal's d and 0.7 for a metal's p."}, "notes": ["Our DFT code projects the states on free atoms' orbitals, made orthogonal by Löwdin's method, and our own script averages over energy, so counts and shares are approximate.", "A shell's centre is the mean energy of the middle 80% of its filled states, over all its element's atoms, and its marks are the means around their 10% and 90% points. Its count includes its share of the bonds, so a formally empty shell has one too.", "What a shell has below the lowest energy that is counted, as in the 2s bands of N, O and F, is left out, so its count can be short.", "Energies are from the valence-band top, and states are counted down to −12 eV, or −17 for Sb 5s. A shell may have gaps between its marks, so its centre is a mean and needn't be a level. Weight in a distant band can pull a mark far out, and the centre too.", "The shares of the highest filled and the lowest empty state are means over any states that are degenerate with them. Those within 0.3 eV can differ, since a flatter band nearby can outweigh that state.", "The rest of the states lies in shells that aren't named, such as most elements' outer s, or in no orbital, as between the atoms. Most metals' empty p shells aren't projected on, so their neighbours' counts and shares take in part of that weight.", "The empty d shell of Sr is projected on for the shares, and not for the counts.", "The d shell of Sr is wide enough to take in part of the neighbours' states, so its weight in the filled states can be too high.", "These states are calculated without spin–orbit coupling, which would split Sb 5p and Se 4p.", "The remaining notes are on the crystal's structure and ground state.", "A measured crystal that otherwise matches it is reported with a distortion to a lower symmetry, which the calculated one lacks."], "caution": "The crystal's structure or ground state is in some doubt; see the notes after the results.", "values": {"filled_shells": {"Sb 5s": {"electrons_per_atom": 1.7, "centre_eV": -8.27, "lower_mark_eV": -11.4, "upper_mark_eV": -1.8}, "Sb 5p": {"electrons_per_atom": 1.9, "centre_eV": -4.29, "lower_mark_eV": -5.5, "upper_mark_eV": -1.9}, "O 2p": {"electrons_per_atom": 5.2, "centre_eV": -4.0, "lower_mark_eV": -5.9, "upper_mark_eV": -2.4}, "Se 4p": {"electrons_per_atom": 4.8, "centre_eV": -2.71, "lower_mark_eV": -5.4, "upper_mark_eV": -1.3}}, "shares_within_0.3_eV_of_the_valence_band_top_percent": {"Se 4p": 69, "Sb 5s": 15, "Sb 5p": 8, "Sr 4d": 3, "O 2p": 2, "the rest": 3}, "shares_within_0.3_eV_of_the_conduction_band_bottom_percent": {"Sb 5p": 58, "Se 4p": 13, "Sr 4d": 7, "O 2p": 4, "the rest": 18}, "shares_of_the_highest_filled_state_percent": {"Se 4p": 71, "Sb 5s": 15, "Sb 5p": 4, "Sr 4d": 4, "O 2p": 2, "the rest": 4}, "shares_of_the_lowest_empty_state_percent": {"Sb 5p": 64, "Se 4p": 7, "O 2p": 5, "Sr 4d": 4, "the rest": 19}}, "structure": {"cell": {"a": 13.393, "b": 4.036, "c": 9.559, "beta": 123.41}, "sites": [["Sr", "4i", 0.1022, 0, 0.3938], ["Sb", "4i", 0.3082, 0, 0.8553], ["O", "4i", 0.3137, 0, 0.6547], ["Se", "2a", 0, 0, 0], ["Se", "4i", 0.3686, 0, 0.2966]], "relaxed_in": "r²SCAN", "starting_structure": "a measured one from the Crystallography Open Database"}, "ground_state": {"method": "r²SCAN", "program": "our DFT code", "energy_above_hull_meV_per_atom": 0, "magnetic_order": "none"}, "notes_on_the_results": {"notes": ["The remaining notes are on the crystal's structure and ground state.", "The crystal's relaxation began in space group P2_1/c with 18 atoms in the primitive cell, and ended within 0.03 Å of the higher symmetry of space group C2/m.", "Without spin–orbit coupling, a narrow gap in r²SCAN of a compound of Sb, Te, Hg or Tl can be too wide as well as too narrow."]}, "run_times": {"this_property": ["Our DFT code, r²SCAN single point with density of states, 2 runs (9 atoms, 8×8×8 k-mesh, 15×15×15 k-mesh for the density of states): 58 to 70 s each on 16 vCPUs (AMD EPYC).", "Of these, the runs added for the analysis of the shells (methods run: r²SCAN) used 19 vCPU-minutes.", "Of these, the runs added for the analysis of the band edges (methods run: r²SCAN) used 15 vCPU-minutes.", "A calculation may also rest on runs that weren't added for it."]}}